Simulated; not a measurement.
{"formula": "CaPdAsO6", "space_group": "P312", "property": "magnetic ground state among collinear orders", "method": {"name": "r²SCAN", "program": "dft", "known_error": "On oxides and halides that come out as metals without a U in our tests, it told rightly whether a magnet has a net moment or is an antiferromagnet in 25 of 44, and gave moments to 32 of 38 that have no magnetic order. Its competing phases and elements may have used any of our builds. Put on one zero, their energies agreed within 0.13 meV per atom in nine of ten, but about one magnetic run in fifty ended in another state."}, "notes": ["The moments are spins alone, and a site's is that within a sphere whose radius is about 0.4 of its atom's shortest bond.", "Without a U, r²SCAN can turn an insulating oxide or halide with moments into a metal.", "r²SCAN can give a metal moments that are too large, or that the real one lacks, and can choose the wrong order."], "caution": "Some of these results are doubtful; see the notes after them.", "values": {"magnetic_order": "ferromagnetic", "kind_of_order_is_decided_in_this_method": true, "net_moment_μB_per_formula_unit": 1.0, "magnetisation_T": 0.11, "site_moments_μB": {"Pd": 0.2, "O": 0.12}, "spin_polarisation_at_fermi_level_percent": -100, "whole_band_gap_of_the_insulating_spin_eV": 2.35, "list_of_orders": [{"order": "parallel spins", "energy_meV_per_magnetic_atom": 0}, {"order": "spins opposed in none of the Pd–Pd pairs at 5.01 Å and all at 5.03 Å", "energy_meV_per_magnetic_atom": 12.2}, {"order": "spins opposed in 1/3 of the Pd–Pd pairs at 5.01 Å and all at 5.03 Å (0.2 μB on only half of the Pd)", "energy_meV_per_magnetic_atom": 31}, {"order": "no moments", "energy_meV_per_magnetic_atom": 56}]}, "structure": {"cell": {"a": 5.007, "c": 5.028}, "sites": [["Ca", "1a", 0, 0, 0], ["Pd", "1d", "1/3", "2/3", 0.5], ["As", "1f", "2/3", "1/3", 0.5], ["O", "6l", 0.3777, 0.0207, 0.7065]], "relaxed_in": "r²SCAN", "starting_structure": "a calculated one from the Alexandria database"}, "ground_state": {"method": "r²SCAN", "program": "dft", "energy_above_hull_meV_per_atom": 93}, "notes_on_the_results": {"notes": ["By their coarse meshes of k-points, the list's energies can be several meV off.", "The polarisation is averaged over about 0.1 eV, and is negative since it favours the minority spin.", "This is the lowest state found from eight collinear starts. The list's distances and energies, per Pd, are from rougher runs with fewer k-points, on the structure relaxed from parallel spins. With the two compared states relaxed and with the full k-points, the best other state lies 11.7 meV per Pd higher.", "The Pd ions lie on a symmetry axis and, by a rough count from the net moment, may have their d level partly filled. Uniform strains that split it led to no clearly lower state, but no run started from a Jahn–Teller distortion that alternates from ion to ion. So r²SCAN could have missed a gap that needs such a distortion, or an order of the orbitals or charges.", "It is a half-metal, with its gap in the majority spin."]}}